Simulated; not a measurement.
{"material": "amorphous SiO₂/largely crystalline HfO₂ with an oxide layer of 50% Mg and 50% Sr", "family": "dipole layers between amorphous silica and largely crystalline hafnia", "design": {"dopant": "Mg", "codopant": "Sr", "share": 50}, "added_cations_1e14_per_cm2": {"Mg": 3.63, "Sr": 3.63}, "method": "Learned potentials made this structure. NEP89 quenched the two films, and PET-MAD relaxed them, and then, with every mass set to 25 u, melted the middle of the stack at 5000 K, held it at 3200 K for 4.5 ps, cooled it to 1400 K in 9 ps and then to 100 K, and relaxed it. r²SCAN at 500 eV (PAW, Γ point, dipole correction) then relaxed it for up to 12 steps, towards 0.12 eV/Å. Atoms tagged 0 stayed where the potentials put them, and those tagged 2 moved as one body. The undoped stacks' and crystalline oxides' values were calculated beforehand in the DFT code, with the same PAW files. A threshold shift is the vacuum step of a blank, which is the same stack with a layer of HfO₂, less this stack's.", "check_against_measurements": "This method missed its check: for six elements, differences between mean shifts were 0.32 V off, where 0.25 was allowed and predicting no change gives 0.44. That supports a large change's direction, and not its size. The other quantities are unchecked. Measured with Sr alone, in other stacks: the most negative of five caps of unknown dose (Kirsch et al., Applied Physics Letters, 2008), whose shifts were 0.25 to 0.6 V in size (Sivasubramani et al., VLSI Symposium 2007).", "limits": "There is no silicon channel, gate metal or fixed charge, and the layer was put at the interface by hand. The potentials have no explicit long-range electrostatics. PET-MAD's energies favour large dipoles more than r²SCAN's do, so it probably exaggerates differences between layers. The slab's free faces can set its gap. The melt's height is fixed by an assumed volume for each oxide, which the added thickness mostly repeats.", "note": "This is one small glass. Its step scatters from glass to glass by 0.6 to 1.2 V, depending on the layer, so only the mean of many is a prediction. A state's shares are as the DFT code divides it among the atoms, and another division would give other shares.", "zero_of_the_shifts": "The blank only adds HfO₂ to HfO₂, which should shift nothing, yet its vacuum step lies 0.26 ± 0.05 V from that of the stack with no layer, for an unknown cause. So the zero of these shifts is unsure by about that much, and those from the blank were mostly more negative than the measured ones.", "threshold_shift_of_all_cells_V": {"mean": -0.717, "standard_error": 0.08, "cells": 128, "mean_from_the_stack_with_no_layer": -0.452}, "r2SCAN": {"vacuum_step_hafnia_less_silica_eV": -1.788, "slab_gap_eV": 3.889, "highest_filled_state_shares": {"O": 0.94, "Si": 0.05, "Hf": 0.0, "Sr": 0.0, "Mg": 0.01}, "lowest_empty_state_shares": {"O": 0.39, "Si": 0.0, "Hf": 0.61, "Sr": 0.0, "Mg": 0.0}, "threshold_shift_V": 0.82, "largest_force_left_eV_per_angstrom": 0.057, "dopants": {"Mg": {"effective_coordination_number": 4.14, "oxygen_bond_angstrom": 2.054, "share_of_its_oxygens_on_Si": 0.85, "share_of_its_oxygens_on_Hf": 0.23}, "Sr": {"effective_coordination_number": 6.0, "oxygen_bond_angstrom": 2.565, "share_of_its_oxygens_on_Si": 0.62, "share_of_its_oxygens_on_Hf": 0.67}}, "Si_O_Si_bridges": 38, "oxygens_on_one_Si": 19, "O_O_bonds": 0}, "structure_from_the_learned_potentials": {"cell_angstrom": [10.5, 10.5, 29.0], "elements": "O O O Si O O Si O O Si Si Si O O Si Si O Si O Si O Si Si Si O O Si O Si O O O Si Si O O Si O O Si O O Si O O O O O O O O O O Si O Si Si O O Si O O O O O O O O Si O O O O Hf Hf O O O O O O O O Hf Hf O O Hf O O O Hf O O O O Hf Hf O O O O Hf O Hf O O O Hf O Hf Hf O O O O O Hf Hf Hf O O O Hf Hf O O Hf O Hf O O O Hf O Hf O O O O Hf O Hf O Sr Sr O O O Sr O Mg O O Mg Mg O Sr O Mg", "tags": "0110111100111100010000100000110111010111101111010000110011100111100010102121122122212112121111111122221112222122121112211221221112222211211222111111111111111111", "positions_angstrom": [[9.99, 1.163, 5.516], [7.041, 1.148, 10.911], [5.98, 9.675, 13.298], [6.334, 0.602, 7.305], [10.3, 8.451, 9.464], [9.335, 4.952, 11.895], [8.689, 4.906, 16.426], [2.848, 0.417, 12.299], [8.33, 4.993, 8.008], [7.31, 4.896, 9.272], [0.142, 1.764, 9.438], [4.4, 8.571, 10.08], [9.629, 0.543, 9.746], [10.082, 2.934, 10.433], [10.016, 8.405, 7.896], [2.273, 7.023, 7.126], [2.165, 5.665, 6.227], [8.205, 6.388, 11.667], [5.89, 4.426, 8.592], [10.462, 2.546, 6.305], [2.137, 4.033, 8.297], [7.879, 7.685, 6.082], [3.552, 5.55, 15.203], [8.198, 4.75, 6.391], [9.816, 9.944, 7.395], [5.176, 10.099, 6.753], [4.969, 8.501, 6.975], [7.59, 0.715, 6.287], [9.62, 3.261, 11.954], [7.595, 6.225, 10.167], [8.616, 7.689, 7.52], [8.182, 2.753, 12.53], [0.216, 5.969, 11.609], [9.802, 9.608, 10.476], [2.608, 6.528, 8.65], [9.633, 7.223, 11.711], [9.007, 10.452, 6.07], [3.152, 4.787, 10.671], [1.93, 5.498, 15.665], [6.974, 10.22, 10.248], [7.293, 3.723, 10.428], [3.49, 7.952, 6.531], [7.215, 10.121, 14.292], [7.133, 6.606, 12.781], [0.61, 9.842, 11.477], [5.559, 2.578, 12.447], [8.546, 9.016, 5.318], [2.822, 3.952, 17.72], [6.987, 0.029, 8.67], [0.841, 7.789, 7.175], [8.214, 6.169, 5.548], [1.482, 3.083, 5.944], [2.997, 9.447, 10.035], [6.866, 2.591, 11.53], [6.249, 7.796, 6.237], [5.566, 3.624, 7.193], [2.216, 5.171, 9.482], [8.223, 9.318, 10.826], [1.609, 1.211, 9.923], [2.477, 4.132, 6.712], [10.492, 2.224, 7.887], [0.242, 2.901, 12.998], [4.293, 7.47, 11.262], [5.578, 9.548, 10.65], [8.767, 9.849, 14.019], [5.664, 2.043, 7.505], [4.088, 3.887, 6.564], [4.992, 8.235, 8.564], [2.118, 0.002, 10.931], [6.736, 4.058, 6.144], [0.727, 5.624, 10.126], [9.41, 3.754, 5.961], [3.617, 0.496, 21.668], [3.638, 0.652, 19.456], [2.204, 5.753, 22.153], [3.942, 3.946, 15.06], [1.798, 7.598, 17.995], [8.825, 2.254, 23.632], [8.827, 9.25, 23.633], [2.53, 5.643, 19.874], [1.089, 0.503, 21.867], [6.34, 4.004, 21.868], [0.767, 9.254, 23.679], [5.938, 6.227, 17.621], [10.121, 0.502, 23.26], [10.424, 0.831, 18.836], [10.242, 6.099, 19.391], [2.205, 9.253, 22.153], [7.225, 5.47, 16.022], [8.826, 5.754, 23.635], [1.443, 2.453, 15.394], [9.308, 4.336, 19.628], [2.477, 2.306, 20.075], [5.0, 2.234, 19.663], [7.761, 5.658, 20.058], [4.013, 6.323, 13.835], [3.16, 7.541, 19.486], [6.547, 2.796, 18.508], [8.868, 7.497, 21.675], [3.575, 9.25, 23.626], [8.869, 0.498, 21.676], [0.767, 2.254, 23.68], [1.023, 9.799, 17.998], [6.795, 9.318, 15.73], [1.192, 5.512, 17.702], [6.341, 0.505, 21.867], [3.616, 4.0, 21.669], [1.088, 4.003, 21.865], [4.869, 7.503, 23.254], [0.26, 3.842, 18.337], [7.457, 9.254, 22.16], [2.203, 2.254, 22.152], [7.647, 9.218, 20.104], [6.015, 2.253, 23.681], [4.918, 7.409, 18.854], [9.882, 5.984, 16.716], [7.96, 2.335, 20.004], [4.868, 0.502, 23.253], [10.121, 4.002, 23.259], [3.186, 2.41, 16.228], [8.228, 4.005, 17.827], [1.09, 7.502, 21.866], [6.342, 7.504, 21.869], [3.649, 3.867, 19.528], [4.869, 4.003, 23.254], [6.015, 5.752, 23.682], [7.573, 7.35, 17.876], [8.637, 0.355, 19.461], [7.536, 0.981, 17.841], [7.455, 2.254, 22.159], [3.574, 2.251, 23.623], [3.576, 5.754, 23.624], [0.768, 5.752, 23.679], [10.121, 7.502, 23.258], [2.458, 9.426, 19.916], [8.662, 7.485, 19.495], [3.618, 7.498, 21.668], [4.158, 0.869, 15.263], [5.488, 4.578, 18.71], [8.866, 4.001, 21.676], [7.456, 5.754, 22.161], [6.015, 9.255, 23.68], [5.768, 0.385, 16.526], [2.506, 0.838, 17.769], [6.442, 3.533, 14.535], [0.641, 0.498, 13.82], [0.381, 10.029, 16.209], [1.257, 5.777, 12.781], [9.745, 8.944, 18.6], [9.011, 8.29, 16.012], [5.475, 2.436, 16.878], [5.483, 7.711, 12.9], [4.954, 10.318, 18.252], [6.9, 1.151, 14.821], [0.761, 4.163, 14.446], [3.192, 5.993, 12.114], [4.422, 6.246, 16.382], [9.958, 1.995, 16.742], [9.287, 3.894, 15.33], [4.655, 0.782, 13.161]]}, "structure_after_r2SCAN": {"cell_angstrom": [10.5, 10.5, 29.0], "elements": "O O O Si O O Si O O Si Si Si O O Si Si O Si O Si O Si Si Si O O Si O Si O O O Si Si O O Si O O Si O O Si O O O O O O O O O O Si O Si Si O O Si O O O O O O O O Si O O O O Hf Hf O O O O O O O O Hf Hf O O Hf O O O Hf O O O O Hf Hf O O O O Hf O Hf O O O Hf O Hf Hf O O O O O Hf Hf Hf O O O Hf Hf O O Hf O Hf O O O Hf O Hf O O O O Hf O Hf O Sr Sr O O O Sr O Mg O O Mg Mg O Sr O Mg", "tags": "0110111100111100010000100000110111010111101111010000110011100111100010102121122122212112121111111122221112222122121112211221221112222211211222111111111111111111", "positions_angstrom": [[9.99, 1.163, 5.516], [7.132, 1.18, 10.931], [6.175, 9.902, 13.26], [6.334, 0.602, 7.305], [10.348, 8.49, 9.454], [9.402, 5.057, 11.869], [9.068, 5.418, 16.255], [2.97, 0.536, 12.228], [8.33, 4.993, 8.008], [7.31, 4.896, 9.272], [0.19, 1.804, 9.432], [4.452, 8.65, 10.049], [9.694, 0.582, 9.779], [10.158, 3.001, 10.401], [10.016, 8.405, 7.896], [2.273, 7.023, 7.126], [2.165, 5.665, 6.227], [8.267, 6.474, 11.611], [5.89, 4.426, 8.592], [10.462, 2.546, 6.305], [2.137, 4.033, 8.297], [7.879, 7.685, 6.082], [3.878, 5.984, 15.117], [8.198, 4.75, 6.391], [9.816, 9.944, 7.395], [5.176, 10.099, 6.753], [4.969, 8.501, 6.975], [7.59, 0.715, 6.287], [9.74, 3.381, 11.914], [7.612, 6.242, 10.142], [8.616, 7.689, 7.52], [8.333, 2.826, 12.494], [0.281, 6.072, 11.568], [9.877, 9.638, 10.489], [2.608, 6.528, 8.65], [9.697, 7.318, 11.647], [9.007, 10.452, 6.07], [3.183, 4.819, 10.678], [2.271, 5.943, 15.567], [7.038, 10.26, 10.251], [7.395, 3.728, 10.391], [3.49, 7.952, 6.531], [7.454, 10.385, 14.177], [7.202, 6.712, 12.729], [0.726, 9.887, 11.449], [5.704, 2.728, 12.443], [8.546, 9.016, 5.318], [3.242, 4.466, 17.599], [6.987, 0.029, 8.67], [0.841, 7.789, 7.175], [8.214, 6.169, 5.548], [1.482, 3.083, 5.944], [3.067, 9.534, 9.98], [6.999, 2.634, 11.525], [6.249, 7.796, 6.237], [5.566, 3.624, 7.193], [2.245, 5.172, 9.479], [8.283, 9.346, 10.807], [1.672, 1.282, 9.892], [2.477, 4.132, 6.712], [10.492, 2.224, 7.887], [0.408, 3.122, 12.938], [4.366, 7.545, 11.199], [5.634, 9.603, 10.66], [8.995, 10.083, 13.849], [5.664, 2.043, 7.505], [4.088, 3.887, 6.564], [4.992, 8.235, 8.564], [2.201, 0.077, 10.886], [6.736, 4.058, 6.144], [0.757, 5.636, 10.107], [9.41, 3.754, 5.961], [4.107, 1.099, 21.525], [4.061, 1.237, 19.338], [2.695, 6.355, 22.01], [4.316, 4.402, 14.967], [2.246, 8.173, 17.846], [9.316, 2.857, 23.49], [9.318, 9.853, 23.491], [2.996, 6.23, 19.737], [1.58, 1.106, 21.725], [6.831, 4.607, 21.725], [1.258, 9.856, 23.537], [6.351, 6.779, 17.412], [10.612, 1.105, 23.117], [10.89, 1.347, 18.718], [10.671, 6.659, 19.222], [2.696, 9.855, 22.01], [7.608, 5.982, 15.843], [9.317, 6.357, 23.492], [1.83, 2.924, 15.249], [9.71, 4.904, 19.475], [2.937, 2.91, 19.939], [5.444, 2.814, 19.502], [8.203, 6.24, 19.93], [4.191, 6.707, 13.703], [3.615, 8.121, 19.336], [6.978, 3.32, 18.318], [9.359, 8.1, 21.532], [4.066, 9.853, 23.483], [9.36, 1.101, 21.534], [1.257, 2.856, 23.538], [1.468, 10.306, 17.85], [7.093, 9.678, 15.68], [1.588, 6.047, 17.57], [6.832, 1.108, 21.724], [4.106, 4.603, 21.527], [1.578, 4.605, 21.722], [5.359, 8.105, 23.112], [0.666, 4.381, 18.198], [7.947, 9.856, 22.018], [2.694, 2.856, 22.009], [8.11, 9.802, 19.964], [6.505, 2.856, 23.538], [5.352, 7.947, 18.678], [10.272, 6.48, 16.554], [8.415, 2.924, 19.844], [5.359, 1.104, 23.11], [10.612, 4.605, 23.116], [3.545, 2.863, 16.119], [8.638, 4.553, 17.672], [1.581, 8.105, 21.724], [6.832, 8.107, 21.726], [4.114, 4.461, 19.372], [5.359, 4.605, 23.111], [6.506, 6.355, 23.539], [8.016, 7.854, 17.743], [9.095, 0.929, 19.322], [7.996, 1.507, 17.689], [7.946, 2.857, 22.016], [4.064, 2.854, 23.48], [4.066, 6.357, 23.482], [1.259, 6.354, 23.536], [10.611, 8.105, 23.116], [2.902, 10.003, 19.786], [9.094, 8.057, 19.352], [4.108, 8.101, 21.525], [4.488, 1.273, 15.202], [5.944, 5.125, 18.5], [9.356, 4.604, 21.534], [7.946, 6.356, 22.018], [6.506, 9.858, 23.538], [6.157, 0.839, 16.411], [2.926, 1.386, 17.641], [6.749, 3.908, 14.401], [0.882, 0.798, 13.714], [0.767, 10.557, 16.084], [1.355, 5.951, 12.73], [10.188, 9.48, 18.436], [9.408, 8.797, 15.936], [5.922, 2.912, 16.694], [5.609, 7.933, 12.803], [5.385, 10.864, 18.188], [7.222, 1.447, 14.662], [1.041, 4.538, 14.264], [3.331, 6.12, 12.048], [4.777, 6.746, 16.23], [10.393, 2.53, 16.643], [9.644, 4.369, 15.182], [4.802, 0.992, 13.12]]}, "run_times": ["melt and quench of 2 cells with the learned potential PET-MAD, 64 runs (160 atoms): 1,977 to 6,755 s each on 4 vCPUs (AMD EPYC, Intel Xeon).", "r²SCAN relaxation, 128 runs (160 atoms): 87 to 1,146 s each on 16 vCPUs (AMD EPYC, Intel Xeon).", "HSE06 single point, 4 runs (160 atoms): 406 to 487 s each on 16 vCPUs (AMD EPYC)."]}